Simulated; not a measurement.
{"formula": "CuAl2", "space_group": "I4/mcm", "property": "surface energy and work function", "of": {"face": "(1 0 1)", "termination": "Al, with Cu at 0.34 Å beneath it as cut"}, "method": {"name": "r²SCAN on a slab", "program": "dft", "known_error": "In our r²SCAN tests, work functions were 0.2 eV too low on average and up to 0.7 (37 faces of 16 crystals), and five elements' mean surface energies within 21% of measurement; compounds' are untested."}, "notes": ["The surface stress is rough: in our test on one face of a metal, it went from 0.8 to 1.9 N/m with the mesh and the thickness.", "The cut breaks 39.1 Al–Al (2.70 to 3.19 Å), 17.4 Cu–Al (2.56 Å) and 4.3 Cu–Cu (2.40 Å) bonds per nm², for the two new faces together.", "The slab is bare and stoichiometric. A learned potential (PET-OMat) chose its cut and starting positions, from which r²SCAN relaxed it. A reconstruction may have been missed, and no other thickness was tried.", "The remaining notes are on the crystal's structure and ground state.", "A real form can lie above another if it is made at high pressure or temperature. DFT can also misrank two forms, as r²SCAN puts rutile above anatase, and hcp Co above bcc."], "values": {"surface_energy_J_per_m2": 1.22, "work_function_eV": 4.62, "tensile_surface_stress_averaged_over_directions_N_per_m": 1.2, "outer_atoms_move_out_from_slab_middle_A": {"Al": -0.1}}, "structure": {"cell": {"a": 5.997, "c": 4.805}, "sites": [["Cu", "4a", 0, 0, 0.25], ["Al", "8h", 0.1593, 0.6593, 0]], "relaxed_in": "r²SCAN", "starting_structure": "a measured one from the Crystallography Open Database", "slab": {"atoms": 24, "thickness_A": 15.0, "surface_cell": {"a": 4.87, "b": 4.87, "gamma": 75.9}}}, "ground_state": {"method": "r²SCAN", "program": "dft", "energy_above_hull_meV_per_atom": 52, "magnetic_order": "none"}, "notes_on_the_results": {"notes": ["The remaining notes are on the crystal's structure and ground state.", "The crystal lies 52 meV per atom above another structure of this formula, one from the Materials Project in space group Fm-3m."]}, "run_times": {"this_property": ["The learned potential PET-OMat, first guess at the structure, which DFT may not use (6 atoms): 12 s on 4 vCPUs (AMD EPYC).", "The learned potential PET-OMat, screening and relaxations of candidate slabs, 3 runs (at most 112 atoms): from 33 s (1 face) to 2.2 min (13 faces) on 16 vCPUs (Intel Xeon), summing to 3.4 min.", "r²SCAN relaxation in a fixed cell, 5 runs (cell with vacuum): from 80 s (30 atoms, 56 k-points, 4 steps) to 7.1 min (60 atoms, 32 k-points, 4 steps) on 16 vCPUs, summing to 19 min.", "r²SCAN single point, 6 runs: from 38 s (24 atoms, 144 k-points, cell with vacuum) to 5.5 min (60 atoms, 60 k-points, cell with vacuum) on 16 vCPUs, summing to 11 min.", "r²SCAN single point, 3 runs (6 atoms): from 17 s (2,304 k-points) to 36 s (2,640 k-points) on 4 vCPUs (AMD EPYC), summing to 71 s.", "Together these used 9.0 vCPU-hours.", "These runs were for 5 cuts of its faces together."]}}